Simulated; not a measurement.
{"formula": "LaV0.5Co0.5O3", "space_group": "Pnma", "property": "random alloy", "of": {"alloy": "LaV1-xCoxO3", "x": 0.5}, "method": {"name": "r²SCAN+U (U = 2.3 eV on Co and 1 eV on V) on a special quasirandom cell of 80 atoms, at 0 K and without the entropy of mixing; the gap is HSE06's without spin–orbit coupling, from that cell's highest filled level to its lowest empty one", "program": "The DFT code, and icet 4.0 for the arrangement", "known_error": "In our tests on 44 magnetic insulators of 3d metals, HSE06 missed the measured gap, mostly an edge of absorption, by 0.7 eV on average, and was usually too wide."}, "notes": ["The gap is that of one small arrangement, whose outermost levels may lie on a few atoms, so it can differ in a larger cell.", "r²SCAN+U can choose the wrong magnetic order for an end member, or give one to a crystal that really has none.", "The distances are means over each shared site's 6 nearest atoms.", "The formation energy is relative to double hcp La, Co's fitted energy, V's fitted energy and O₂'s fitted energy.", "Our list of phases has no other structure of this formula, so none was compared."], "caution": "Some of these results are doubtful; see the notes after them.", "structure": {"cell": {"a": 5.586, "b": 7.883, "c": 5.526}, "sites": [["La", "4c", 0.0397, 0.25, 0.4932], [{"V": 0.5, "Co": 0.5}, "4a", 0, 0, 0], ["O", "4c", 0.4837, 0.25, 0.5753], ["O", "8d", 0.2134, 0.5401, 0.7094]], "relaxed_in": "r²SCAN+U", "starting_structure": "one between the relaxed LaVO3 and LaCoO3, both begun in the structure of LaVO3, which is a measured one from the Crystallography Open Database"}, "values": {"band_gap_eV": 2.24, "mixing_energy_meV_per_atom": -69.9, "interaction_parameter_eV_per_shared_site": -1.397, "formation_energy_eV_per_atom": -2.974, "net_spin_moment_μB_per_atom": 0.0, "mean_sizes_of_spin_moments_in_atomic_spheres_μB": {"Co": 2.54, "V": 0.73}, "density_g_per_cm3": 6.6, "volume_Å3_per_atom": 12.17, "volume_above_vegards_law_percent": 1.1, "mean_nearest_neighbour_distances_Å": {"V–O": 1.95, "Co–O": 2.08}}, "ground_state": {"method": "r²SCAN+U", "program": "dft", "energy_above_hull_meV_per_atom": 21}, "notes_on_the_results": {"notes": ["Among measured and predicted phases the hull is of LaVO4 (I4_1/amd), La2O3 (P-3m1), CoO (P6_3mc) and Co, and lies 91 meV per atom below the end members in this structure, from which the mixing energy is taken.", "The cell's spins were started in the antiferromagnetic order that was found for LaCoO3, with its ions' orbitals filled as in the end members. No other start was tried, so a lower state may exist, and a real alloy's spins may be disordered. The mixing energy is taken from each end member's own lowest state, which for LaVO3 is antiferromagnetic.", "The structure is the supercell's average, in LaVO3's symmetry, and the atoms lie up to 0.22 Å from its sites. A learned potential took the relaxation's first steps, and DFT finished it.", "The LaVO₄ on the hull lies 10 meV per atom below a measured form, which is in space group P2_1/c (COD 2300278).", "The CoO on the hull lies 4 meV per atom below its usual form, which is in space group Fm-3m (COD 1533087).", "The lowest calculated mixture of competing phases rests on the fitted energy of Co, with which that metal's compounds are usually off by 0.1 eV for each of its atoms, and seldom by over 0.3. Alloys and other metal-rich compounds of Co are left out in r²SCAN+U, and one of them might lower the mixture."]}, "run_times": {"this_property": ["r²SCAN+U single point, 46 runs (20 atoms): from 9 s (36 k-points, light settings) to 89 s (36 k-points, spin-polarised) on 4 vCPUs, summing to 23 min.", "r²SCAN+U single point, 49 runs (spin-polarised): from 10 s (20 atoms, 120 k-points, light settings) to 28 min (80 atoms, 48 k-points) on 16 vCPUs, summing to 45 min.", "r²SCAN+U search for the lowest filling of the orbitals, 11 runs (20 atoms, spin-polarised, light settings): from 95 s (12 k-points) to 10 min (18 k-points) on 4 vCPUs, summing to 53 min.", "r²SCAN+U relaxation, 4 runs (20 atoms, 36 k-points, spin-polarised): from 51 s (5 steps) to 4.1 min (14 steps) on 4 vCPUs (Intel Xeon), summing to 7.8 min.", "r²SCAN+U relaxation, 2 runs (20 atoms, 150 k-points, spin-polarised, 2 steps): 4 to 8 s each on one H100 GPU.", "r²SCAN+U relaxation, 16 runs: from 12 s (20 atoms, 36 k-points, 8 steps) to 7.5 min (80 atoms, 12 k-points, spin-polarised, 8 steps) on 16 vCPUs, summing to 19 min.", "r²SCAN+U single point with band energies, 5 runs (spin-polarised): from 27 s (20 atoms, 150 k-points, bands at 61 k-points) to 40 min (80 atoms, 48 k-points, bands at 80 k-points) on 16 vCPUs, summing to 81 min.", "r²SCAN+U single point with band energies, 2 runs (20 atoms, 150 k-points, spin-polarised): 47 s (bands at 30 k-points) and 94 s (bands at 52 k-points) on 4 vCPUs.", "The learned potential PET-OMat, first guess at the structure, which DFT may not use (20 atoms): 11 s on 4 vCPUs (AMD EPYC).", "The learned potential PET-OMat, relaxations of the shaken end members, with the choice of their supercell (80 atoms): 53 s on 4 vCPUs (AMD EPYC).", "icet and the learned potential PET-OMat, search for a special quasirandom structure, and its relaxation to start DFT from (80 atoms): 58 s on 4 vCPUs (AMD EPYC).", "r²SCAN+U relaxation, unconverged (80 atoms, 12 k-points, spin-polarised, 6 steps): 15 min on 16 vCPUs (AMD EPYC).", "HSE06 single point with band energies (80 atoms, 8 k-points, bands at 2 k-points, spin-polarised): 12 min on 32 vCPUs (AMD EPYC).", "Together these used 55 vCPU-hours and 13 s of an H100.", "Its runs, timed or not, include those on its pure end members."]}}